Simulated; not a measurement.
{"formula": "Y3RuIn3Si2", "space_group": "P-62m", "property": "Bader charges", "method": {"name": "r²SCAN, with Bader's analysis of the density", "program": "our DFT code", "known_error": "In our tests on over 100 crystals, our DFT code's and VASP's mean charges of an element differed by 0.01 e in the median, and by about 0.3 e at most, in perchlorates, where our DFT code's match a calculation with all the electrons."}, "notes": ["A Bader charge is not an oxidation state: in a salt it's usually smaller, and in an alloy it also counts how the atoms share the space.", "Our own script averages the atoms' charges, and gives any maximum of the density on a bond between two like atoms of a non-metal or metalloid to those atoms.", "Electrons between the atoms, as in an electride, count as an atom's unless the density has a maximum there."], "structure": {"cell": {"a": 7.229, "c": 4.316}, "sites": [["Y", "3f", 0.4087, 0, 0], ["Ru", "1a", 0, 0, 0], ["In", "3g", 0.756, 0, 0.5], ["Si", "2d", "1/3", "2/3", 0.5]], "relaxed_in": "r²SCAN", "starting_structure": "a calculated one from the Alexandria database"}, "values": {"mean_charges_e": {"Y": 1.63, "Ru": -1.38, "In": -0.1, "Si": -1.61}, "mean_basin_volumes_Å3": {"Y": 16.4, "Ru": 23.7, "In": 22.2, "Si": 28.0}}, "ground_state": {"method": "r²SCAN", "program": "our DFT code", "energy_above_hull_meV_per_atom": 99, "magnetic_order": "none"}, "run_times": {"this_property": ["Our DFT code, r²SCAN single point with Bader charges (9 atoms, 588 k-points): 47 s on 4 vCPUs (Intel Xeon)."]}}